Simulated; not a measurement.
{"formula": "Ca2MnPt3Si4", "space_group": "P-4m2", "property": "electric field gradients and quadrupole couplings", "method": {"name": "r²SCAN", "program": "dft", "known_error": "These runs use the DFT code's usual PAW data, as the ground state did."}, "notes": ["The gradients are for atoms at rest. Vzz is the tensor's principal value of largest size. A coupling is the size of eQVzz/h, for the isotope's tabulated quadrupole moment Q (Stone, IAEA, INDC(NDS)-0833, 2021). A site's number counts its element's sites in the structure's order.", "Spin–orbit coupling is left out, which can move the gradients at and beside Pt. In our tests it moved some heavy elements' by next to nothing, and Bi's in Bi₂Se₃ by over half.", "The remaining notes are on the crystal's structure and ground state.", "r²SCAN can give a metal moments that are too large, or that the real one lacks, and can choose the wrong order."], "caution": "Some of these results are doubtful; see the notes after them.", "values": {"sites": {"Ca": {"Vzz_1e21_V_per_m2": 1.19, "asymmetry": 0.22, "isotope": "43Ca", "quadrupole_coupling_size_MHz": 1.17, "highest_NQR_line_MHz": 0.251}, "Mn": {"Vzz_1e21_V_per_m2": 1.24, "asymmetry": 0.3, "isotope": "55Mn", "quadrupole_coupling_size_MHz": 9.91, "highest_NQR_line_MHz": 2.92}, "Pt1": {"Vzz_1e21_V_per_m2": 2.41, "asymmetry": 0.65, "Vzz_axis": "along c"}, "Pt2": {"Vzz_1e21_V_per_m2": -6.91, "asymmetry": 0.06, "Vzz_axis": "along c (towards a neighbouring Si)"}, "Si1": {"Vzz_1e21_V_per_m2": -2.25, "asymmetry": 0.05}, "Si2": {"Vzz_1e21_V_per_m2": -2.76, "asymmetry": 0.15}, "Si3": {"Vzz_1e21_V_per_m2": -1.92, "asymmetry": 1.0}}}, "structure": {"cell": {"a": 4.114, "c": 10.244}, "sites": [["Ca", "2g", 0, 0.5, 0.2511], ["Mn", "1a", 0, 0, 0], ["Pt", "1b", 0.5, 0.5, 0], ["Pt", "2g", 0, 0.5, 0.6251], ["Si", "1c", 0.5, 0.5, 0.5], ["Si", "1d", 0, 0, 0.5], ["Si", "2g", 0, 0.5, 0.863]], "relaxed_in": "r²SCAN", "starting_structure": "a calculated one from the Alexandria database"}, "ground_state": {"method": "r²SCAN", "program": "dft", "energy_above_hull_meV_per_atom": 0, "magnetic_order": "antiferromagnetic"}, "notes_on_the_results": {"notes": ["At Pt1, a coarser mesh of k-points changes the gradient by 7%.", "At Pt2, a coarser mesh of k-points changes the gradient by 6%.", "By Löwdin's projections in the DFT code, Pt1's d orbitals hold 8.99 electrons, and dxy + dx²−y² − (dxz + dyz)/2 − dz² is −0.03, with z along the axis of Vzz; Pt2's d orbitals hold 8.96 electrons, and dxy + dx²−y² − (dxz + dyz)/2 − dz² is −0.04, with z along the axis of Vzz. These counts move charge from anions to cations, so they compare only between sites with like neighbours, and to about 0.03 electron. A positive imbalance makes Vzz more positive, but uneven p orbitals, which aren't counted, often outweigh it.", "The gradient at Pt1 and Pt2 is what is left of large parts that cancel.", "At Ca, Mn, Si1, Si2 and Si3, a coarser mesh of k-points may change the gradient by up to a quarter, or by 0.04 × 10²¹ V/m² where it is small.", "We haven't compared a gradient at Pt1 and Pt2 with measurement, so the known error doesn't cover it.", "The gradients are those of the magnetic state, whose order, uneven filling of the orbitals or slight distortion can give a site a gradient or an asymmetry that the structure's symmetry forbids. Where it makes a site's atoms differ, the largest is given. Vzz runs from −6.91 to −5.23 at Pt2, from +1.14 to +1.19 at Ca and from −1.92 to +1.78 at Si3. An NQR line leaves out the hyperfine field of that order, which would split it.", "Where the asymmetry is near 1, Vzz's sign and axis say little.", "The remaining notes are on the crystal's structure and ground state.", "In its magnetic order, a distortion shifts atoms by up to 0.01 Å, which is averaged out in the structure that is given."]}, "run_times": {"this_property": ["r²SCAN single point with electric field gradients (20 atoms, 512 k-points, spin-polarised): 6.0 min on 16 vCPUs (Intel Xeon).", "r²SCAN single point with electric field gradients on a coarser k-mesh as a check (20 atoms, 280 k-points, spin-polarised): 2.9 min on 16 vCPUs (Intel Xeon).", "r²SCAN single point (20 atoms, 280 k-points, spin-polarised): 66 s on 16 vCPUs (AMD EPYC).", "Together these used 2.6 vCPU-hours."]}}